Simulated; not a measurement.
{"fragment": "I", "formula": "I", "covered_by": "I*, 6 in the cell, or 5.8 a nm²", "face": "Ir(111)", "about": "Part of a network of reactions for the thermal atomic layer deposition of Ir on itself. The slab was cut from the crystal at rev-vdW-DF2's lattice (a = 3.859 Å), and is 11.1 Å thick, with its lowest 67% of atoms held. In rev-vdW-DF2's tests of this slab with Cl, CO and an adatom, a finer k-mesh than the energies' moved an energy of adsorption by up to 0.02 eV (1.0%), a wider cell (where the site was the same) by 0.05 eV (2.3%), and more held layers by 0.06 eV (2.9%), where the percentages are of those energies' mean size.", "method": "Plane-wave PAW DFT in our DFT code. rev-vdW-DF2 made the structures and vibrations, from starts that learned potentials proposed, and r²SCAN+rVV10, optB88-vdW and RPBE are single points on those structures. optB88-vdW is close kin to rev-vdW-DF2, so their agreement shows little. RPBE has no dispersion, so it binds large fragments too weakly, to the slab and to each other. A star marks what is adsorbed. Energies are electronic, with no zero-point energy unless they say so. PET-MAD ran with D3 dispersion. The slab is Ir96, with its lowest 64 atoms held, in a cell of 1.03 nm² by 27.5 Å, with a dipole correction. Its k-mesh is 2×2 shifted for structures and 3×3 shifted for energies, which are extrapolated from a Gaussian smearing of 0.2 eV. Each energy had a search for lower electronic states. rev-vdW-DF2's also tested for a magnet, and the other methods have spin only where it found one. In a bond or a structure the slab's atoms are marked (s) and the layer's (l), and z is from the slab's highest atom under the layer alone. Atoms count as bonded within 1.22 times the sum of their covalent radii plus 0.1 Å, and hollows of different stacking aren't told apart. Wavenumbers are with the slab held still, so by the reduced mass the stretch of a bond to one of its atoms is too low, by up to about half where that atom is much the lighter. The layer is held still too, so the stretch of a heavy atom's bond to one of its light atoms can be several times too low. The layer's copies are spectators, and whatever the equation names is added to them. Every structure has that same count, which stay whole on the slab but are arranged anew, and its energy is taken against the layer alone, as its own search arranged it, which needn't be the lowest way. What is added can squeeze the spectators into the rest of a small cell, which can cost more than on a wide face at this coverage. Only a metal atom that is added, bare or in a complex, may bond to spectators, and not if one of its ligands is their like. Any other bond to one counts as another species, and so as another step. Whether such a layer would form, or last at a process's temperature, isn't tested here.", "the_layer_alone_in_rev-vdW-DF2": {"copies_by_their_bonds": {"I to 3 Ir": 4, "I to 2 Ir": 1, "I to 1 Ir": 1}}, "known_errors": ["Against 9 binding energies of H, O and small molecules on Ru, Rh and Ir, derived from measurements, the mean absolute error was 0.33 eV (29% of the mean size) in rev-vdW-DF2, 0.49 (43%) in r²SCAN+rVV10, 0.33 (29%) in optB88-vdW and 0.29 (25%) in RPBE. In rev-vdW-DF2, all of them were too strong. RPBE's error is mostly that of NH₃ and two alkanes, which it binds too weakly or not at all. In rev-vdW-DF2, 7 differences between them of over 0.2 eV (0.61 on average) were 25% off, and 100% had the right sign. So rev-vdW-DF2 missed our pass mark (0.2 eV and 25%, with differences under 50% off and 85% right in sign). Trends between faces are barely tested. No measured case had a halogen, a precursor or a large ligand, or was on Mo or a compound.", "That check is of clean faces. Among spectators only two values were checked, water's binding among O on Ru and CO's barrier to burning among O on Rh (with 0.44 of a layer, against the measured 0.5), and the mean absolute error was 0.18 eV (20% of the mean size) in rev-vdW-DF2, 0.33 (37%) in r²SCAN+rVV10, 0.18 (21%) in optB88-vdW and 0.27 (30%) in RPBE. These are too few for a pass.", "A lower arrangement may exist. A fragment that is no step's reactant has seldom had such a start.", "Of 161 random states and tops on covered faces, a search twice as long from another seed found one lower by over 0.1 eV for 29 (18%), by 1.12 eV at most, and only a higher one for 25. It found one for 1 of the 2 that had none.", "In 14 random cases with no spin in the narrower cells, VASP's r²SCAN+rVV10 gave the saddles' heights over their two ends within 0.008 eV of this program's on average (1.0% of their mean size), and 0.04 eV at worst."], "search": "The learned potential PET-MAD relaxed 72 starts, and then 32 changes to the lowest. Some were set aside, as it bonded to a spectator (9 starts). Another learned potential relaxed the lowest again. DFT relaxed 5 of the proposed structures.", "reaction": "I(g) → I*", "its_energy_eV": {"covered": {"rev-vdW-DF2": -2.38, "r²SCAN+rVV10": -2.5, "optB88-vdW": -2.36, "RPBE": -1.46, "range": "1.04 eV, 48% of their mean size (0.14 eV without RPBE)", "signs": "agree"}, "clean": {"rev-vdW-DF2": -3.13, "r²SCAN+rVV10": -3.35, "optB88-vdW": -3.02, "RPBE": -2.37}}, "rise_from_the_clean_face_eV": {"rev-vdW-DF2": 0.75, "r²SCAN+rVV10": 0.85, "optB88-vdW": 0.66, "RPBE": 0.91, "range": "0.25 eV, 32% of their mean size (0.19 eV without RPBE)", "signs": "agree"}, "in_rev-vdW-DF2": {"bonded": "I to 3 Ir", "bonded_on_the_clean_face": "I to 3 Ir", "bonds_to_the_slab_Å": {"I1–Ir(s)": [2.67, 2.78, 2.79]}, "bader_charge_e": 0.06, "work_function_eV": {"the_layer_alone": 4.55, "with_it": 4.69}, "wavenumbers_cm-1": "60 74 130", "to_the_nearest_spectators_Å": ["I1–I(l) 3.59", "I1–I(l) 4.02", "I1–I(l) 4.04"], "structure_Å": "I1 0.00 0.00 2.13; Ir(s) 1.49 -0.70 -0.11; Ir(s) 0.12 1.64 -0.13; Ir(s) -1.26 -0.71 -0.12; I(l) 3.14 1.67 2.66; I(l) 0.12 4.02 2.25; I(l) 2.57 -3.07 2.66"}, "run_times": ["a search for a fragment's layers with the learned potential PET-MAD (106 atoms): 1,643 s on 16 vCPUs (AMD EPYC).", "anneals by molecular dynamics, and relaxations with a learned potential, and not DFT, 2 runs (102 to 103 atoms): 94 to 100 s each on one shared H100.", "relaxations with a learned potential, and not DFT, 3 runs (102 to 103 atoms): 1 s each on one shared H100.", "rev-vdW-DF2 relaxation of a slab in our DFT code, 13 runs (102 to 103 atoms): 122 to 678 s each on 16 vCPUs (AMD EPYC, Intel Xeon).", "rev-vdW-DF2 single point on a slab in our DFT code, with a search for lower electronic states, 5 runs (102 to 103 atoms): 68 to 1,065 s each on 16 vCPUs (AMD EPYC, Intel Xeon).", "a search for a fragment's poses with the learned potential PET-MAD (97 atoms): 98 s on 16 vCPUs (AMD EPYC).", "a search for a fragment's poses among spectators with the learned potential PET-MAD (103 atoms): 150 s on 16 vCPUs (AMD EPYC).", "r²SCAN+rVV10 single point on a slab in our DFT code, with a search for lower electronic states, 2 runs (102 to 103 atoms): 312 to 887 s each on 16 vCPUs (AMD EPYC, Intel Xeon).", "optB88-vdW single point on a slab in our DFT code, with a search for lower electronic states, 2 runs (102 to 103 atoms): 94 to 108 s each on 16 vCPUs (AMD EPYC).", "RPBE single point on a slab in our DFT code, with a search for lower electronic states, 2 runs (102 to 103 atoms): 61 to 91 s each on 16 vCPUs (AMD EPYC).", "rev-vdW-DF2 force constants of an adsorbate by finite differences in our DFT code (103 atoms): 333 s on 16 vCPUs (Intel Xeon)."]}